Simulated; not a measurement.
{"material": "amorphous La₃₂Nb₂₈Zr₂₈Bi₁₂ oxide", "nominal_atomic_percent": {"Bi": 4.11, "La": 10.96, "Nb": 9.59, "O": 65.75, "Zr": 9.59}, "how_its_cells_were_made": "The learned potential PET-MAD-S 1.6 cooled 6 melts of about 97 atoms (starting temperature 3900 to 4500 K) at 85 to 99 K/ps, with its pressure corrected to DFT's, to 45% of their starting temperature, and then to 300 K in a few ps. VASP, in r²SCAN+rVV10 without spin, then relaxed each glass's atoms and volume at 0 K. Springs kept the hot anions from pairing. So fast a quench leaves more disorder than a real glass has, and the composition may really crystallise or unmix.", "cell": "Number 3 of 6. One cell's values scatter about the glass's.", "atoms_in_the_cell": {"Bi": 4, "La": 11, "Nb": 9, "O": 63, "Zr": 9}, "structure": {"method": "A learned potential's quench, last relaxed in r²SCAN+rVV10 by our DFT code.", "cubic_cell_side_angstrom": 11.215, "positions_angstrom": {"Bi": [[10.55, 1.21, 5.87], [10.74, 7.89, 5.95], [6.64, 6.99, 6.09], [8.77, 4.95, 0.72]], "La": [[4.5, 0.7, 10.29], [8.43, 10.09, 8.11], [9.44, 1.87, 10.46], [5.78, 10.49, 4.96], [1.59, 10.63, 3.14], [2.53, 4.65, 5.28], [2.69, 8.93, 0.02], [0.48, 7.07, 2.77], [5.99, 3.89, 4.31], [3.05, 5.08, 0.36], [5.0, 4.37, 8.11]], "Nb": [[0.53, 3.33, 2.46], [10.51, 4.5, 7.9], [1.87, 2.88, 8.57], [5.98, 3.44, 0.71], [9.51, 4.67, 4.48], [8.14, 1.24, 3.24], [6.66, 1.5, 7.49], [4.36, 7.46, 2.78], [10.21, 9.24, 11.06]], "O": [[1.61, 4.86, 2.36], [7.36, 6.34, 10.97], [9.99, 8.29, 3.82], [2.73, 6.47, 6.76], [1.18, 0.75, 5.02], [5.13, 9.47, 10.99], [11.14, 3.24, 4.24], [1.39, 8.43, 7.58], [8.49, 8.65, 1.03], [4.56, 7.05, 0.82], [8.34, 1.36, 8.47], [6.65, 3.08, 6.57], [9.27, 10.71, 10.44], [4.3, 8.52, 4.39], [7.0, 4.48, 1.98], [0.16, 9.13, 1.38], [2.52, 4.77, 9.1], [4.01, 5.84, 3.42], [6.14, 1.57, 3.56], [10.72, 3.16, 0.91], [3.64, 7.62, 9.24], [8.45, 3.03, 4.09], [5.64, 2.24, 8.96], [8.0, 5.71, 4.5], [1.4, 8.34, 4.72], [11.04, 5.96, 4.99], [4.82, 5.03, 5.86], [3.62, 2.68, 4.45], [10.12, 5.13, 2.7], [3.63, 0.15, 4.06], [1.63, 1.15, 7.71], [1.8, 1.97, 2.4], [3.23, 0.02, 1.41], [7.7, 3.32, 10.97], [7.46, 10.6, 3.11], [8.49, 7.69, 7.25], [9.38, 4.26, 6.47], [5.57, 1.59, 0.93], [6.93, 8.38, 9.47], [9.76, 7.92, 9.89], [7.36, 8.72, 4.96], [2.8, 10.3, 6.51], [6.09, 10.83, 8.59], [7.57, 0.17, 6.28], [0.88, 3.9, 6.98], [9.75, 0.5, 4.04], [8.59, 1.47, 1.56], [4.43, 3.58, 1.95], [5.04, 4.39, 10.66], [11.18, 3.01, 9.11], [10.7, 10.57, 7.17], [6.64, 5.95, 8.1], [9.26, 4.91, 9.37], [4.97, 0.86, 6.49], [3.22, 2.98, 7.12], [5.1, 8.55, 6.87], [3.22, 10.25, 9.22], [2.65, 8.2, 2.31], [1.59, 6.81, 10.79], [0.61, 9.83, 10.02], [2.69, 2.35, 10.13], [6.3, 7.97, 2.48], [11.14, 6.24, 7.96]], "Zr": [[8.19, 6.67, 9.05], [5.07, 9.09, 8.82], [3.02, 8.36, 6.04], [6.47, 8.06, 0.36], [1.9, 6.7, 8.72], [8.17, 8.78, 3.16], [1.38, 10.36, 8.15], [3.09, 1.2, 5.9], [4.04, 1.56, 2.57]]}}, "density": {"method": "The volume that VASP's r²SCAN+rVV10 gave after the learned potential's quench.", "known_error": "It was 4% from the measured density (root mean square) in 45 oxide glasses and dense films.", "g_per_cm3": 5.92}, "thermal_conductivity": {"method": "Calculated by the harmonic theory of Allen and Feldman, in r²SCAN+rVV10 without spin, by our plane-wave PAW DFT code. That relaxed the cell's atoms again at its volume, to 0.003 eV/Å, and found its force constants by perturbation theory, at 500 eV and Γ. They were interpolated to 4×4×4 wavevectors, with the long-ranged forces of the Born charges. A mode's diffusivity sums its couplings to the others by the heat flux, and we gave that sum's delta function a Gaussian's standard deviation of 1 meV, which is four spacings of the lower half of the modes. The modes have Bose–Einstein statistics, and the structure is frozen at every temperature. Anharmonicity, the long free paths of sound waves, any electrons' heat and a film's interfaces are left out.", "known_error": "It usually reads low, and it failed its check on films. For about 55 bulk oxide glasses at room temperature, it gave a median 0.8 of the measured value, and 0.65 to 1.1 for eight in ten. About a quarter of those were measured as diffusivities, which we multiplied by our own heat capacities. For 19 oxide and nitride films the median was 0.8 too, but that range was 0.5 to 1.6, and it predicted the changes between one laboratory's films no better than assuming none. In–Zn and In–Ga–Zn oxides read 0.45 to 0.75, and no oxide of Hf or Zr could be checked. Other temperatures are nearly unchecked, and the cold values can be much lower still, as Si₃N₄'s was at 100 K.", "at_300_k_w_per_m_k": 0.772, "along_x_y_and_z_at_300_k_w_per_m_k": [0.788, 0.781, 0.747], "by_temperature_w_per_m_k": {"100 K": 0.397, "150 K": 0.543, "200 K": 0.647, "250 K": 0.72, "300 K": 0.772, "400 K": 0.836, "500 K": 0.871, "600 K": 0.892}}, "dielectric_response": {"method": "Perturbation theory in r²SCAN+rVV10 by our DFT code, on a shifted 2×2×2 mesh, with the ions' part from the harmonic modes at Γ. One soft mode can dominate that part in a cell.", "known_error": "These weren't themselves checked against measurements. In 356 oxide cells both constants were a median 2% above those of a method in VASP, whose static constant erred by about 25% against measured oxides. That one was 1.6 to 1.8 times too high for five of nine films with much La or Zr, and only 0.4 to 0.6 of the four highest measured constants, those of Nb₂O₅, SrTa₂O₆, LaLuO₃ and a bismuth borate.", "electronic_dielectric_constant": 4.58, "static_dielectric_constant": 27.3, "mean_born_charges_e": {"Bi": 4.29, "La": 4.34, "Nb": 5.64, "O": -2.59, "Zr": 5.29}}, "run_times": ["r²SCAN+rVV10 relaxation, perturbation theory with a field and Allen–Feldman sums in our DFT code (96 atoms): 599 s on 16 vCPUs (AMD EPYC)."]}